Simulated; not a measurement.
{"material": "amorphous SiO₂/largely crystalline HfO₂ with an oxide layer of 75% Sn and 25% C", "family": "dipole layers between amorphous silica and largely crystalline hafnia", "design": {"dopant": "C", "codopant": "Sn", "share": 75}, "added_cations_1e14_per_cm2": {"C": 1.81, "Sn": 5.44}, "method": "Learned potentials made this structure. NEP89 quenched the two films, and PET-MAD relaxed them, and then, with every mass set to 25 u, melted the middle of the stack at 5000 K, held it at 3200 K for 4.5 ps, cooled it to 1400 K in 9 ps and then to 100 K, and relaxed it. r²SCAN at 500 eV (PAW, Γ point, dipole correction) then relaxed it for up to 12 steps, towards 0.12 eV/Å. Atoms tagged 0 stayed where the potentials put them, and those tagged 2 moved as one body. The undoped stacks' and crystalline oxides' values were calculated beforehand in the DFT code, with the same PAW files. A threshold shift is the vacuum step of a blank, which is the same stack with a layer of HfO₂, less this stack's. In trials with C alone, no chain of bonds joined the silica to the hafnia in 12 of 16 cells. The shift of such a cell is that of two separate faces with the oxide between them, and not of a bonded gate stack. About half of the carbon was free CO₂.", "check_against_measurements": "This method missed its check: for six elements, differences between mean shifts were 0.32 V off, where 0.25 was allowed and predicting no change gives 0.44. That supports a large change's direction, and not its size. The other quantities are unchecked. No measured shift was compared for C. No measured shift was compared for Sn.", "limits": "There is no silicon channel, gate metal or fixed charge, and the layer was put at the interface by hand. The potentials have no explicit long-range electrostatics. PET-MAD's energies favour large dipoles more than r²SCAN's do, so it probably exaggerates differences between layers. The slab's free faces can set its gap. The melt's height is fixed by an assumed volume for each oxide, which the added thickness mostly repeats.", "note": "This is one small glass. Its step scatters from glass to glass by 0.6 to 1.2 V, depending on the layer, so only the mean of many is a prediction. A state's shares are as the DFT code divides it among the atoms, and another division would give other shares.", "zero_of_the_shifts": "The blank only adds HfO₂ to HfO₂, which should shift nothing, yet its vacuum step lies 0.26 ± 0.05 V from that of the stack with no layer, for an unknown cause. So the zero of these shifts is unsure by about that much, and those from the blank were mostly more negative than the measured ones. This layer's mean shift is negative from the blank and positive from the stack with no layer, so the calculation doesn't show which way it moves a threshold.", "threshold_shift_of_all_cells_V": {"mean": -0.036, "standard_error": 0.083, "cells": 109, "mean_from_the_stack_with_no_layer": 0.243}, "r2SCAN": {"vacuum_step_hafnia_less_silica_eV": -1.641, "slab_gap_eV": 2.711, "highest_filled_state_shares": {"O": 0.95, "Si": 0.0, "Hf": 0.05, "C": 0.0, "Sn": 0.0}, "lowest_empty_state_shares": {"O": 0.59, "Si": 0.0, "Hf": 0.04, "C": 0.01, "Sn": 0.36}, "threshold_shift_V": 0.289, "largest_force_left_eV_per_angstrom": 0.111, "dopants": {"C": {"effective_coordination_number": 2.77, "oxygen_bond_angstrom": 1.275, "share_of_its_oxygens_on_Si": 0.0, "share_of_its_oxygens_on_Hf": 0.33}, "Sn": {"effective_coordination_number": 4.72, "oxygen_bond_angstrom": 2.034, "share_of_its_oxygens_on_Si": 0.05, "share_of_its_oxygens_on_Hf": 0.65}}, "Si_O_Si_bridges": 47, "oxygens_on_one_Si": 2, "O_O_bonds": 0}, "structure_from_the_learned_potentials": {"cell_angstrom": [10.5, 10.5, 30.0], "elements": "O O O O Si O O Si O Si O Si O O O O O Si Si O O Si Si Si O Si O O O Si O O O Si Si O O O Si O Si O O Si O Si O O Si O O O O O Si O O O O O O Si O Si Si O O O Si O O Si O O Hf O O O O O Hf O Hf Hf O O O Hf Hf O Hf Hf O O Hf Hf O O O O O O O O O Hf O O Hf Hf O O O O O O O Hf O O O Hf Hf Hf O Hf Hf O O O Hf O O O Hf O O O Hf O Hf O Hf O O O O C Sn Sn Sn Sn O O O O O O O O C O O O O O Sn Sn", "tags": "111010101100111010101010011111110101000001110000000000011001110011110001112212122212112122222111111122121221212212112121112111222212211221112122111111111111111111111111", "positions_angstrom": [[2.703, 6.056, 11.748], [7.876, 8.393, 9.87], [9.835, 2.402, 12.292], [5.884, 2.443, 5.754], [0.794, 1.979, 11.754], [0.564, 1.267, 5.669], [7.127, 1.964, 12.214], [8.22, 1.629, 8.554], [8.752, 5.943, 9.604], [3.755, 5.454, 10.696], [4.979, 0.571, 7.52], [3.121, 4.092, 7.937], [5.944, 10.016, 12.405], [1.266, 9.889, 10.09], [1.181, 8.23, 12.242], [8.508, 2.124, 5.515], [9.589, 9.653, 11.606], [9.2, 8.319, 6.132], [1.348, 8.478, 9.264], [8.0, 7.351, 5.526], [5.777, 0.91, 10.132], [5.835, 0.018, 8.773], [9.144, 8.295, 10.885], [1.862, 1.843, 9.032], [3.276, 1.653, 5.886], [4.322, 7.761, 9.323], [8.466, 2.127, 10.046], [3.097, 5.024, 9.266], [0.21, 5.605, 11.65], [1.329, 6.572, 12.402], [8.316, 4.339, 11.606], [10.484, 7.826, 9.946], [7.012, 6.582, 7.802], [9.143, 5.667, 11.183], [3.934, 6.487, 6.424], [2.8, 8.008, 9.817], [9.583, 1.3, 7.751], [5.411, 6.386, 5.73], [4.66, 1.943, 6.704], [0.157, 7.94, 5.482], [6.974, 6.236, 6.201], [1.171, 0.513, 12.397], [3.196, 1.946, 9.965], [8.418, 2.704, 11.551], [1.915, 0.639, 7.94], [9.534, 1.0, 6.148], [1.792, 3.168, 8.069], [2.84, 7.321, 5.565], [8.152, 7.243, 8.763], [7.395, 0.229, 8.366], [2.162, 9.77, 5.679], [4.149, 7.168, 7.866], [7.429, 4.682, 5.883], [3.195, 5.057, 6.649], [1.643, 8.293, 6.062], [4.488, 1.677, 12.238], [4.869, 6.616, 10.352], [9.048, 9.944, 5.88], [7.467, 2.858, 7.796], [5.092, 0.712, 14.809], [4.336, 4.052, 11.25], [5.878, 0.988, 11.747], [4.41, 3.12, 7.793], [1.981, 0.748, 6.294], [3.526, 2.658, 11.407], [0.664, 1.938, 10.124], [5.279, 9.054, 9.179], [2.076, 2.906, 12.132], [7.337, 3.072, 6.188], [9.196, 7.953, 7.734], [1.437, 8.235, 7.659], [0.745, 9.671, 11.635], [4.227, 3.456, 20.727], [0.486, 8.476, 20.783], [2.212, 0.533, 24.09], [0.46, 6.931, 24.514], [9.25, 8.369, 15.773], [2.216, 9.779, 22.506], [7.386, 8.931, 20.786], [5.713, 9.787, 22.502], [9.211, 0.534, 24.088], [5.713, 7.26, 22.703], [9.356, 9.794, 20.409], [5.712, 0.536, 24.086], [8.577, 0.724, 14.626], [1.283, 6.424, 14.013], [5.712, 2.01, 22.696], [5.113, 9.337, 14.071], [7.464, 8.373, 22.986], [7.463, 4.491, 24.459], [5.712, 5.786, 24.091], [0.464, 3.119, 22.988], [3.964, 4.49, 24.462], [0.172, 3.172, 20.849], [7.199, 7.453, 19.218], [7.432, 2.185, 18.551], [7.649, 5.923, 20.398], [4.51, 6.176, 16.893], [1.043, 7.131, 16.865], [9.157, 3.332, 18.641], [0.463, 4.489, 24.459], [9.213, 7.255, 22.693], [0.644, 0.412, 20.291], [7.466, 6.933, 24.513], [3.792, 0.658, 20.829], [7.463, 3.123, 22.985], [2.213, 7.252, 22.7], [8.722, 0.984, 19.658], [3.961, 8.371, 22.99], [9.205, 4.493, 20.371], [7.463, 9.741, 24.461], [0.461, 9.739, 24.456], [7.4, 3.346, 20.736], [2.213, 2.002, 22.698], [9.135, 8.419, 18.867], [4.058, 8.631, 20.872], [3.96, 6.932, 24.518], [5.809, 4.717, 20.41], [9.214, 2.005, 22.698], [6.32, 7.387, 13.91], [2.042, 2.645, 18.747], [0.238, 2.041, 19.174], [3.962, 3.122, 22.988], [4.126, 7.636, 18.172], [2.672, 1.834, 15.788], [2.295, 9.642, 20.398], [2.212, 5.782, 24.091], [5.712, 4.538, 22.504], [3.962, 1.682, 24.514], [3.964, 9.74, 24.463], [3.824, 2.036, 19.357], [7.462, 1.684, 24.511], [9.21, 9.783, 22.503], [2.933, 0.084, 18.649], [5.502, 10.009, 20.44], [9.214, 4.532, 22.502], [0.462, 1.68, 24.517], [10.43, 5.726, 19.463], [0.437, 7.37, 18.7], [5.843, 1.185, 19.349], [9.212, 5.785, 24.085], [5.958, 3.882, 18.554], [0.464, 8.368, 22.985], [2.215, 4.531, 22.507], [7.931, 0.626, 17.225], [8.734, 7.094, 11.911], [5.693, 8.847, 18.699], [3.692, 2.471, 16.264], [5.665, 4.553, 16.659], [2.252, 0.105, 16.795], [9.601, 10.311, 16.041], [7.483, 7.581, 15.726], [3.294, 8.824, 16.616], [5.116, 5.509, 13.466], [6.415, 9.24, 15.668], [6.709, 5.593, 15.088], [5.282, 6.448, 19.513], [4.059, 3.567, 15.727], [4.317, 1.988, 17.271], [6.874, 2.878, 16.468], [5.954, 6.108, 14.057], [3.377, 8.504, 14.008], [1.041, 9.753, 15.38], [7.334, 6.601, 17.427], [0.326, 0.666, 17.422], [2.35, 7.931, 19.108], [6.851, 1.027, 15.563], [1.912, 7.863, 15.223]]}, "structure_after_r2SCAN": {"cell_angstrom": [10.5, 10.5, 30.0], "elements": "O O O O Si O O Si O Si O Si O O O O O Si Si O O Si Si Si O Si O O O Si O O O Si Si O O O Si O Si O O Si O Si O O Si O O O O O Si O O O O O O Si O Si Si O O O Si O O Si O O Hf O O O O O Hf O Hf Hf O O O Hf Hf O Hf Hf O O Hf Hf O O O O O O O O O Hf O O Hf Hf O O O O O O O Hf O O O Hf Hf Hf O Hf Hf O O O Hf O O O Hf O O O Hf O Hf O Hf O O O O C Sn Sn Sn Sn O O O O O O O O C O O O O O Sn Sn", "tags": "111010101100111010101010011111110101000001110000000000011001110011110001112212122212112122222111111122121221212212112121112111222212211221112122111111111111111111111111", "positions_angstrom": [[2.75, 6.04, 11.745], [7.888, 8.388, 9.878], [9.861, 2.402, 12.294], [5.884, 2.443, 5.754], [0.818, 1.962, 11.765], [0.564, 1.267, 5.669], [7.164, 1.947, 12.223], [8.22, 1.629, 8.554], [8.772, 5.949, 9.609], [3.789, 5.43, 10.69], [4.979, 0.571, 7.52], [3.121, 4.092, 7.937], [6.032, 9.982, 12.344], [1.289, 9.879, 10.102], [1.24, 8.222, 12.265], [8.508, 2.124, 5.515], [9.62, 9.627, 11.619], [9.2, 8.319, 6.132], [1.368, 8.472, 9.265], [8.0, 7.351, 5.526], [5.784, 0.923, 10.126], [5.835, 0.018, 8.773], [9.167, 8.283, 10.878], [1.862, 1.843, 9.032], [3.276, 1.653, 5.886], [4.335, 7.752, 9.323], [8.484, 2.126, 10.044], [3.107, 5.007, 9.272], [0.239, 5.612, 11.677], [1.387, 6.562, 12.411], [8.351, 4.333, 11.607], [10.508, 7.818, 9.95], [7.012, 6.582, 7.802], [9.175, 5.663, 11.185], [3.934, 6.487, 6.424], [2.816, 7.997, 9.82], [9.583, 1.3, 7.751], [5.411, 6.386, 5.73], [4.66, 1.943, 6.704], [0.157, 7.94, 5.482], [6.974, 6.236, 6.201], [1.186, 0.498, 12.413], [3.201, 1.935, 9.967], [8.445, 2.698, 11.548], [1.915, 0.639, 7.94], [9.534, 1.0, 6.148], [1.792, 3.168, 8.069], [2.84, 7.321, 5.565], [8.152, 7.243, 8.763], [7.395, 0.229, 8.366], [2.162, 9.77, 5.679], [4.149, 7.168, 7.866], [7.429, 4.682, 5.883], [3.195, 5.057, 6.649], [1.643, 8.293, 6.062], [4.517, 1.645, 12.243], [4.893, 6.598, 10.337], [9.048, 9.944, 5.88], [7.467, 2.858, 7.796], [5.468, 0.614, 14.797], [4.365, 4.028, 11.254], [5.913, 0.976, 11.741], [4.41, 3.12, 7.793], [1.981, 0.748, 6.294], [3.553, 2.632, 11.41], [0.677, 1.924, 10.135], [5.29, 9.049, 9.176], [2.106, 2.882, 12.141], [7.337, 3.072, 6.188], [9.196, 7.953, 7.734], [1.437, 8.235, 7.659], [0.775, 9.652, 11.646], [4.664, 3.305, 20.734], [0.91, 8.309, 20.8], [2.65, 0.38, 24.111], [0.897, 6.779, 24.535], [9.598, 8.266, 15.681], [2.653, 9.627, 22.527], [7.814, 8.762, 20.806], [6.15, 9.634, 22.523], [9.649, 0.382, 24.109], [6.15, 7.107, 22.724], [9.781, 9.638, 20.428], [6.15, 0.384, 24.107], [8.994, 0.622, 14.628], [1.41, 6.401, 14.023], [6.15, 1.857, 22.717], [5.407, 9.232, 14.054], [7.901, 8.221, 23.007], [7.9, 4.339, 24.48], [6.15, 5.634, 24.112], [0.901, 2.967, 23.009], [4.401, 4.338, 24.484], [0.601, 3.012, 20.87], [7.625, 7.306, 19.228], [7.856, 2.03, 18.55], [8.084, 5.764, 20.391], [4.9, 5.994, 16.944], [1.411, 7.037, 16.887], [9.578, 3.164, 18.663], [0.9, 4.337, 24.48], [9.65, 7.102, 22.714], [1.069, 0.24, 20.31], [7.903, 6.781, 24.534], [4.221, 0.492, 20.856], [7.901, 2.971, 23.006], [2.65, 7.1, 22.721], [9.138, 0.811, 19.659], [4.399, 8.219, 23.011], [9.63, 4.328, 20.388], [7.9, 9.589, 24.482], [0.898, 9.586, 24.478], [7.833, 3.192, 20.764], [2.65, 1.85, 22.719], [9.559, 8.261, 18.886], [4.496, 8.472, 20.888], [4.398, 6.78, 24.539], [6.248, 4.564, 20.429], [9.651, 1.853, 22.719], [6.58, 7.292, 13.957], [2.468, 2.442, 18.765], [0.658, 1.879, 19.208], [4.399, 2.97, 23.009], [4.547, 7.472, 18.206], [3.069, 1.663, 15.848], [2.723, 9.468, 20.424], [2.65, 5.63, 24.112], [6.149, 4.385, 22.525], [4.399, 1.53, 24.535], [4.401, 9.588, 24.484], [4.251, 1.861, 19.399], [7.899, 1.531, 24.532], [9.648, 9.63, 22.524], [3.377, -0.113, 18.677], [5.935, 9.849, 20.46], [9.651, 4.38, 22.523], [0.9, 1.528, 24.538], [10.849, 5.551, 19.456], [0.857, 7.214, 18.743], [6.271, 1.036, 19.374], [9.65, 5.633, 24.106], [6.432, 3.753, 18.558], [0.901, 8.216, 23.006], [2.652, 4.379, 22.528], [8.332, 0.486, 17.215], [8.76, 7.086, 11.912], [6.116, 8.692, 18.714], [4.088, 2.307, 16.31], [6.059, 4.388, 16.659], [2.645, -0.069, 16.839], [10.001, 10.188, 16.041], [7.828, 7.488, 15.702], [3.688, 8.663, 16.623], [5.344, 5.422, 13.545], [6.793, 9.168, 15.629], [7.028, 5.478, 15.086], [5.713, 6.298, 19.539], [4.433, 3.413, 15.777], [4.74, 1.832, 17.308], [7.278, 2.733, 16.451], [6.213, 6.007, 14.105], [3.695, 8.346, 14.008], [1.424, 9.638, 15.389], [7.725, 6.519, 17.404], [0.728, 0.482, 17.465], [2.777, 7.743, 19.144], [7.248, 0.881, 15.538], [2.235, 7.743, 15.219]]}, "run_times": ["melt and quench of 2 cells with the learned potential PET-MAD, 64 runs (168 atoms): 2,251 to 5,944 s each on 4 vCPUs (AMD EPYC, Intel Xeon).", "r²SCAN relaxation, 119 runs (168 atoms): 182 to 920 s each on 16 vCPUs (AMD EPYC, Intel Xeon).", "HSE06 single point, 4 runs (168 atoms): 528 to 928 s each on 16 vCPUs (AMD EPYC, Intel Xeon)."]}